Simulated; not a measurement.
{"formula": "PbTaSe2", "space_group": "P-6m2", "property": "relaxed structure and ground state", "method": {"name": "r²SCAN", "program": "VASP 6.6.1", "in_general": "The crystal is relaxed with density functional theory in VASP, a plane-wave PAW code, using r²SCAN, a meta-GGA functional, with spin. DFT starts from a learned potential's guess (PET-MAD or PET-OMat) where that lies near the starting structure, and from the starting structure too where the guess goes far. A few collinear magnetic orders are tried wherever a moment survives, and the relaxation keeps the starting symmetry unless such an order lowers it. All this is at 0 K, for perfectly ordered crystals, without zero-point energy, spin–orbit coupling, a Hubbard U or long-range dispersion forces. VASP gives the energies, forces and stresses, and our own optimiser moves the atoms and the cell, with the stress corrected for the finite cutoff."}, "values": {"volume_Å3_per_atom": 24.51, "density_g_per_cm3": 9.25, "formation_energy_eV_per_atom": -0.765, "cohesive_energy_eV_per_atom": 4.71, "band_gap_eV": 0.0, "magnetic_order": "none"}, "structure": {"cell": {"a": 3.469, "c": 9.409}, "sites": [["Pb", "1a", 0, 0, 0], ["Ta", "1d", "1/3", "2/3", 0.5], ["Se", "2g", 0, 0, 0.3252]], "relaxed_in": "r²SCAN", "starting_structure": "a measured one from the Crystallography Open Database", "before_relaxation": {"space_group": "P-6m2", "cell": {"a": 3.44, "c": 9.35}, "sites": [["Pb", "1a", 0, 0, 0], ["Ta", "1d", "1/3", "2/3", 0.5], ["Se", "2g", 0, 0, 0.31]]}}, "measured": ["Measured at an unlisted temperature: a = 3.440 Å and c = 9.350 Å (Physica B and C (Netherland) 99, 121, 1980; COD 1537921). The relaxed volume is 2.3% larger. In the measured cell, the relaxed fractional coordinates put every atom within 0.15 Å of its measured place. One Pb atom's 2 nearest Se in the measured crystal lie at a mean of 2.90 Å, and in the relaxed one the same atoms lie at a mean of 3.06 Å. One Ta atom's 6 nearest Se in the measured crystal lie at a mean of 2.66 Å, and in the relaxed one the same atoms lie at a mean of 2.59 Å. Either the calculation or the measurement may be at fault, since published coordinates are often much less sure than the cell."], "notes_on_the_results": {"notes": ["Relaxed PbTaSe₂: space group P-6m2, 4 atoms in the primitive cell, 24.51 Å³ per atom, 9.25 g/cm³", "Neighbours: Pb has 2 Se at 3.06 Å (180° apart) and 6 Pb at 3.47 Å. Ta has 6 Se at 2.59 Å and 6 Ta at 3.47 Å [TaSe₆ trigonal prism]. Se has 3 Ta at 2.59 Å and 1 Pb at 3.06 Å.", "DFT ends in this structure both from the starting structure and from a learned potential's guess.", "Formation energy: −0.765 eV per atom, from fcc Pb (space group Fm-3m), bcc Ta (space group Im-3m) and trigonal Se (space group P3_121).", "Magnetism: no moments. Weak ones appear on a coarse mesh of k-points, but not on the finest.", "Band gap (r²SCAN): none, so it is a metal. The density of states at the Fermi level, averaged over about 0.1 eV, is 0.43 per eV per atom."]}, "run_times": {"this_calculation": ["VASP, r²SCAN single point, 4 runs (4 atoms, light settings): from 41 s (54 k-points, spin-polarised) to 73 s (324 k-points, spin-polarised) on 4 vCPUs (AMD EPYC), summing to 3.5 min.", "The learned potential PET-OMat, finite-difference Hessian to precondition DFT's relaxation, 6 runs (4 atoms): 7 to 11 s each on 4 vCPUs (Intel Xeon), summing to 49 s.", "VASP, r²SCAN relaxation, 4 runs (4 atoms, 3 steps): from 1.9 min (324 k-points, spin-polarised) to 4.8 min (1,350 k-points, spin-polarised) on 16 vCPUs, summing to 14 min.", "VASP, r²SCAN relaxation, 2 runs (4 atoms, 147 k-points, spin-polarised, 5 steps): 4.7 to 4.9 min each on 4 vCPUs (AMD EPYC).", "VASP, r²SCAN single point with band energies (4 atoms, 605 k-points, bands at 120 k-points): 2.5 min on 4 vCPUs (AMD EPYC).", "Together these used 4.7 vCPU-hours."]}}